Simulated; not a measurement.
{"material": "amorphous Al₃₆Si₃₀Hf₂₇Ti₇ oxide", "family": "amorphous high-κ oxides", "design": {"base": "Al", "second": "Hf", "second_percent": 27, "third": "Ti", "third_percent": 7, "fourth": "Si", "fourth_percent": 30, "nitrogen": 0}, "nominal_atomic_percent": {"Al": 12.77, "Hf": 9.57, "O": 64.54, "Si": 10.64, "Ti": 2.48}, "method": "One cell of this glass, which learned potentials quenched from the melt and DFT then relaxed. One cell's values scatter about the glass's. Springs kept the hot anions from pairing. So fast a quench leaves more disorder than a real glass has, and the composition may really crystallise or unmix. VASP then calculated the cells in r²SCAN+rVV10 at one k-point, without spin. A cell counts as relaxed if no force is over 0.15 eV/Å. A learned potential proposes how the ions follow a strain or a field, and directions in which it slides are pinned. That can leave one cell's modulus a fifth too high. The moduli are Voigt's averages, an upper bound. Neighbours are counted within 1.32 times the cation's usual distance to its three nearest anions, and their means are over the cations. The mean bond length averages each kind of bond's median. The formation energy is from the elements' crystals and molecules, whose runs had their own cutoff and k-meshes, with no correction. The electrons' responses are plain r²SCAN's. The spectrum is of independent electrons on a finer mesh, with the empty bands raised by HSE06's shift. Tauc's line is fitted where α is 30,000 to 200,000 per cm, and no gap is given where it ends well below the cells' lowest transitions. The index is at 633 nm, from ε∞ in a finite field, with that spectrum's dispersion.", "check_against_measurements": {"summary": "Against measurements on dense films and bulk glasses of oxides and oxynitrides, this method's mean error, and its root-mean-square error in a change, were: density 1% low and 5% (45 cases); Young's modulus 18% low and 21% (29 cases); index 1% high and 3% (34 cases); dielectric constant κ 3% low and 37% (76 cases); Tauc gap 13% low and 23% (31 cases, and 1 with no value). Over amorphous materials of all sorts, they were 1% high and 2% for 50 bond lengths, and 1% high and 13% for 53 coordination numbers. No formation energy or thermal conductivity was compared.", "properties": {"density": {"bar": "met", "least_change_taken_as_resolved": "12%"}, "Young's modulus": {"bar": "missed, with an error in a change of 21% (23% among films), against a bar of 11% and 64% for predicting no change", "least_change_taken_as_resolved": "26%"}, "refractive index": {"bar": "missed, with an error in a change of 4.1% among films, against a bar of 3.5% and 19% for predicting no change", "least_change_taken_as_resolved": "7%"}, "dielectric constant κ": {"bar": "missed, with an error in a change of 37% (45% among films), against a bar of 15% and 90% for predicting no change", "least_change_taken_as_resolved": "57%"}, "Tauc gap": {"bar": "missed, with an error in a change of 23%, against a bar of 9% and 39% for predicting no change", "least_change_taken_as_resolved": "26%"}, "mean bond length": {"bar": "missed, with an error in a change of 2.7% among films, against a bar of 2% and 22% for predicting no change", "least_change_taken_as_resolved": "4%"}, "mean coordination number": {"bar": "missed, with an error in a change of 13% (15% among films), against a bar of 10% and 69% for predicting no change", "least_change_taken_as_resolved": "17%"}}}, "atoms_in_the_cell": {"Al": 12, "Hf": 9, "O": 64, "Si": 11, "Ti": 3}, "density_g_per_cm3": 4.94, "youngs_modulus_gpa": 121.996, "mean_coordination": 5.0, "mean_bond_length_angstrom": 1.885, "formation_energy_ev_per_atom": -3.259, "bulk_modulus_gpa": 95.114, "shear_modulus_gpa": 47.424, "failures": [], "structure_from_the_learned_potential": {"cubic_cell_side_angstrom": 10.487, "positions_angstrom": {"Al": [[7.318, 2.034, 5.713], [2.617, 3.747, 5.271], [4.619, 6.159, 5.219], [1.954, 0.986, 6.007], [3.924, 4.235, 2.758], [10.44, 2.908, 0.384], [8.116, 1.103, 0.969], [7.418, 5.026, 5.703], [7.207, 6.408, 2.787], [10.297, 0.892, 9.065], [2.206, 6.043, 7.53], [0.701, 7.836, 9.607]], "Hf": [[3.687, 8.76, 6.729], [0.321, 9.088, 6.915], [3.481, 1.97, 0.205], [8.37, 8.137, 5.185], [1.613, 3.248, 8.483], [8.33, 8.765, 9.104], [4.099, 8.067, 3.017], [9.127, 4.926, 8.884], [6.747, 4.043, 0.375]], "O": [[10.39, 9.393, 9.077], [5.938, 1.11, 5.285], [10.472, 8.809, 1.266], [10.257, 7.212, 5.761], [5.499, 9.076, 6.074], [3.651, 0.597, 6.712], [4.819, 9.784, 3.58], [1.644, 6.676, 10.441], [0.549, 5.165, 7.939], [3.589, 7.582, 4.849], [4.836, 6.055, 9.514], [2.141, 9.187, 0.028], [8.389, 0.341, 8.646], [7.745, 6.345, 4.607], [1.811, 2.772, 6.536], [0.587, 0.6, 7.383], [7.603, 2.47, 7.363], [5.518, 6.641, 3.499], [9.285, 0.016, 2.783], [9.473, 7.013, 9.419], [10.095, 2.909, 8.81], [7.104, 3.543, 4.731], [4.572, 8.109, 0.703], [1.745, 0.441, 1.977], [7.523, 2.178, 2.244], [8.523, 8.54, 7.138], [6.524, 6.255, 1.017], [3.356, 2.056, 8.673], [7.293, 9.539, 4.365], [2.977, 1.915, 4.576], [5.605, 3.815, 2.444], [0.097, 2.901, 2.237], [3.173, 5.507, 1.804], [8.736, 1.492, 4.964], [1.828, 5.334, 5.874], [3.064, 4.694, 8.321], [8.747, 5.006, 6.822], [8.951, 4.089, 0.21], [4.92, 3.221, 7.108], [1.52, 7.697, 7.918], [8.03, 9.737, 0.745], [1.414, 4.118, 0.12], [2.227, 8.404, 2.534], [0.531, 5.545, 2.107], [7.855, 4.748, 2.494], [9.692, 1.271, 0.29], [7.031, 4.779, 9.007], [7.215, 2.021, 10.143], [9.875, 9.528, 5.065], [1.716, 3.837, 3.737], [3.213, 2.729, 2.049], [1.983, 9.548, 5.92], [8.395, 7.838, 2.677], [3.968, 8.962, 8.694], [1.418, 1.763, 9.996], [3.885, 6.584, 7.02], [4.013, 4.607, 4.534], [6.587, 8.022, 9.491], [4.931, 3.325, 10.398], [5.912, 5.562, 6.377], [9.902, 4.608, 4.41], [0.719, 1.073, 4.483], [4.277, 0.181, 0.33], [5.745, 0.921, 8.27]], "Si": [[4.495, 1.704, 7.56], [5.84, 10.07, 4.821], [8.999, 9.129, 1.925], [7.057, 3.472, 3.082], [0.281, 4.292, 3.092], [1.752, 5.49, 0.99], [5.662, 7.084, 10.399], [1.497, 9.404, 1.546], [3.777, 9.263, 10.229], [9.71, 0.471, 4.308], [7.232, 1.499, 8.581]], "Ti": [[10.447, 5.46, 5.97], [1.882, 1.904, 3.154], [4.938, 4.993, 8.003]]}}, "structure_relaxed_by_dft": {"cubic_cell_side_angstrom": 10.462, "positions_angstrom": {"Al": [[7.284, 2.033, 5.695], [2.619, 3.744, 5.269], [4.621, 6.152, 5.218], [1.938, 0.982, 5.986], [3.936, 4.241, 2.76], [10.413, 2.893, 0.389], [8.08, 1.099, 0.964], [7.414, 5.012, 5.7], [7.201, 6.387, 2.786], [10.263, 0.897, 9.038], [2.208, 6.035, 7.534], [0.714, 7.843, 9.601]], "Hf": [[3.671, 8.752, 6.691], [0.314, 9.069, 6.907], [3.449, 1.959, 0.213], [8.339, 8.12, 5.188], [1.608, 3.237, 8.459], [8.31, 8.742, 9.094], [4.068, 8.009, 2.999], [9.112, 4.914, 8.869], [6.718, 4.037, 0.365]], "O": [[10.366, 9.386, 9.055], [5.914, 1.107, 5.244], [10.442, 8.795, 1.233], [10.232, 7.197, 5.751], [5.499, 9.044, 6.033], [3.637, 0.579, 6.691], [4.8, 9.736, 3.536], [1.655, 6.662, 10.407], [0.56, 5.161, 7.936], [3.567, 7.561, 4.847], [4.81, 6.015, 9.521], [2.134, 9.161, 0.013], [8.375, 0.341, 8.61], [7.74, 6.322, 4.599], [1.801, 2.769, 6.515], [0.591, 0.609, 7.361], [7.574, 2.481, 7.344], [5.512, 6.619, 3.506], [9.282, 0.012, 2.775], [9.464, 7.008, 9.4], [10.061, 2.91, 8.778], [7.083, 3.543, 4.725], [4.554, 8.087, 0.713], [1.745, 0.46, 1.944], [7.501, 2.149, 2.258], [8.497, 8.522, 7.131], [6.508, 6.231, 1.029], [3.333, 2.032, 8.653], [7.288, 9.521, 4.316], [2.982, 1.912, 4.568], [5.607, 3.825, 2.43], [0.098, 2.89, 2.235], [3.175, 5.521, 1.821], [8.713, 1.499, 4.958], [1.832, 5.332, 5.871], [3.059, 4.675, 8.306], [8.739, 5.002, 6.821], [8.923, 4.073, 0.212], [4.893, 3.213, 7.083], [1.52, 7.686, 7.901], [7.99, 9.717, 0.747], [1.426, 4.1, 0.131], [2.2, 8.391, 2.534], [0.534, 5.536, 2.108], [7.866, 4.732, 2.491], [9.652, 1.27, 0.282], [7.009, 4.775, 8.977], [7.189, 2.019, 10.117], [9.841, 9.511, 5.069], [1.709, 3.827, 3.742], [3.22, 2.741, 2.057], [1.963, 9.529, 5.888], [8.38, 7.806, 2.66], [3.977, 8.919, 8.663], [1.4, 1.759, 9.979], [3.891, 6.564, 7.018], [4.011, 4.599, 4.532], [6.569, 7.985, 9.471], [4.912, 3.301, 10.364], [5.914, 5.559, 6.374], [9.876, 4.592, 4.414], [0.722, 1.077, 4.469], [4.271, 0.181, 0.318], [5.731, 0.91, 8.237]], "Si": [[4.477, 1.695, 7.539], [5.829, 10.041, 4.77], [8.974, 9.105, 1.918], [7.055, 3.463, 3.075], [0.274, 4.282, 3.09], [1.758, 5.483, 0.99], [5.641, 7.058, 10.389], [1.488, 9.392, 1.533], [3.775, 9.235, 10.192], [9.686, 0.472, 4.301], [7.214, 1.496, 8.557]], "Ti": [[10.432, 5.448, 5.962], [1.888, 1.907, 3.147], [4.932, 4.983, 7.99]]}}, "run_times": ["melt and quench on the learned potential PET-MAD-S 1.6 (with VASP's single points, to correct its pressure), 6 runs (96 to 104 atoms): 5,590 to 8,559 s each on 4 vCPUs (AMD EPYC).", "r²SCAN+rVV10 relaxation in VASP, 6 runs (96 to 104 atoms): 291 to 3,732 s each on 16 vCPUs (AMD EPYC).", "r²SCAN response to a field in VASP, 4 runs (96 to 104 atoms): 1,230 to 1,685 s each on 16 vCPUs (AMD EPYC).", "r²SCAN+rVV10 force constants in VASP, 4 runs (96 to 104 atoms): 607 to 971 s each on 16 vCPUs (AMD EPYC).", "r²SCAN+rVV10 elastic constants in VASP, 6 runs (96 to 104 atoms): 854 to 1,587 s each on 16 vCPUs (AMD EPYC).", "HSE06 levels in VASP, 4 runs (96 to 104 atoms): 132 to 230 s each on 16 vCPUs (AMD EPYC, Intel Xeon).", "r²SCAN optical spectrum in VASP, 4 runs (96 to 104 atoms): 463 to 575 s each on 16 vCPUs (AMD EPYC, Intel Xeon).", "r²SCAN response to a field in VASP (again, by damped steps, as the Born charges had missed their sum rule) (99 atoms): 1,683 s on 16 vCPUs (AMD EPYC)."]}